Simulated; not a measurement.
{"formula": "CsLiMoO4", "space_group": "F-43m", "property": "Seebeck coefficient against doping and temperature", "of": {"carriers": "holes"}, "method": {"name": "Boltzmann equation at a constant relaxation time, on HSE06's bands with spin–orbit coupling, as our own script fitted them to its levels and r²SCAN's", "program": "The DFT code and BoltzTraP2 26.3.1", "known_error": "In our only tests with gaps over 1 eV in r²SCAN, on three oxides and TiCoSb, whose gaps reach 2.2 eV, it fell short of all 14 measured coefficients, typically by a third."}, "notes": ["BoltzTraP2 interpolated the bands from 58 k-points that symmetry leaves distinct, and misses further points near the edges by about 1 meV.", "Each mass is that of one parabolic band with as many holes and the same conductivity or Seebeck coefficient.", "While one sign of carrier conducts, the coefficient depends on how the relaxation time changes with energy, and not on its length. The second set of values has scattering in proportion to the density of states, which in doped crystals missed measurements by more, nearly always falling short, and sometimes had the wrong sign.", "Doping only moves the Fermi level in the static crystal's bands, which is crude at 10²¹ per cm³. Phonon drag and polarons are left out, and whether the crystal can be so doped or so heated isn't calculated.", "The remaining notes are on the crystal's structure and ground state.", "A real form can lie above another if it is made at high pressure or temperature. DFT can also misrank two forms, as r²SCAN puts rutile above anatase, and hcp Co above bcc.", "In a wide-gap oxide of Ti, V, Nb, Ta, Mo or W, the gap in r²SCAN is typically 0 to 15% below the measured edge of absorption, by our tests."], "caution": "Some of these results are doubtful; see the notes after them.", "structure": {"cell": {"a": 8.415}, "sites": [["Cs", "4a", 0, 0, 0], ["Li", "4c", 0.25, 0.25, 0.25], ["Mo", "4b", 0.5, 0.5, 0.5], ["O", "16e", 0.379, 0.379, 0.379]], "relaxed_in": "r²SCAN", "starting_structure": "a calculated one from the Materials Project"}, "values": {"net_doping_per_cm3": [1e+18, 1e+19, 1e+20, 1e+21], "seebeck_coefficient_microvolt_per_K": {"300 K": [808, 610, 411, 213], "600 K": [859, 661, 462, 263], "900 K": [882, 684, 486, 286]}, "seebeck_coefficient_with_scattering_by_density_of_states_microvolt_per_K": {"300 K": [804, 606, 407, 211], "600 K": [857, 658, 460, 261], "900 K": [879, 681, 482, 283]}, "conductivity_over_relaxation_time_1e18_per_ohm_m_s": {"300 K": [0.0072, 0.072, 0.72, 7.1], "600 K": [0.0064, 0.064, 0.64, 6.3], "900 K": [0.0057, 0.057, 0.57, 5.6]}, "fermi_level_below_the_valence_band_top_eV": {"300 K": [-0.19, -0.13, -0.07, -0.01], "600 K": [-0.42, -0.3, -0.18, -0.06], "900 K": [-0.67, -0.49, -0.31, -0.12]}, "conductivity_mass_in_electron_masses": {"300 K": [3.9, 3.9, 3.9, 4.0], "600 K": [4.4, 4.4, 4.4, 4.5], "900 K": [5.0, 5.0, 5.0, 5.1]}, "seebeck_mass_in_electron_masses": {"300 K": [11, 11, 11, 11], "600 K": [8.5, 8.5, 8.5, 8.2], "900 K": [6.8, 6.8, 6.8, 6.5]}, "highest_power_factor_over_relaxation_time_1e10_W_per_m_K2_s": {"300 K": 32, "600 K": 44, "900 K": 46}, "doping_at_that_power_factor_per_cm3": {"300 K": 1e+21, "600 K": 1e+21, "900 K": 1e+21}, "seebeck_coefficient_at_that_power_factor_microvolt_per_K": {"300 K": 213, "600 K": 263, "900 K": 286}, "gap_of_these_bands_eV": 5.98}, "ground_state": {"method": "r²SCAN", "program": "dft", "energy_above_hull_meV_per_atom": 7, "magnetic_order": "none"}, "notes_on_the_results": {"notes": ["The bands are r²SCAN's, corrected by a fit to HSE06's own levels at 64 k-points. Near the edges the fit misses a point that is left out of it by about 8 meV, on average.", "The bands have a gap of 5.98 eV, against a gap of 4.91 eV in r²SCAN with spin–orbit coupling.", "Within 0.3 eV of their top, the valence bands have maxima at L (one valley) and at Γ (one valley, shared by 2 bands). Near the conduction band's bottom the fit misses one of HSE06's own levels by 38 meV. Valleys with a barrier of under 15 meV between them count as one.", "The highest power factor is sought among the dopings of 10¹⁷ to 10²¹ per cm³ that give the coefficient the carriers' own sign, and leave the Fermi level within 0.5 eV of the gap. At 300, 600 and 900 K it is still rising at one of those limits.", "The remaining notes are on the crystal's structure and ground state.", "The crystal lies 7 meV per atom above another structure of this formula, one from OQMD in space group Cc."]}, "run_times": {"this_property": ["r²SCAN+SOC single point with band energies, 3 runs (7 atoms, 4×4×4 k-mesh): from 11 s (bands at 3 k-points) to 19 s (bands at 20 k-points) on 4 vCPUs (Intel Xeon), summing to 43 s.", "r²SCAN+SOC single point with band energies (7 atoms, 4×4×4 k-mesh, bands at 80 k-points): 7 s on 16 vCPUs (AMD EPYC).", "Gaussian-process model of a hybrid's correction to the bands, 4 runs: 2 to 4 s each on 4 vCPUs (AMD EPYC), summing to 10 s.", "HSE06+SOC single point with band energies, 3 runs (7 atoms, 4×4×4 k-mesh, light settings): from 54 s to 1.8 min (both of those: bands at 17 k-points) on 16 vCPUs, summing to 3.8 min.", "BoltzTraP2, band interpolation and Boltzmann transport (7 atoms, 18 bands, 58 irreducible k-points): 9 s on 4 vCPUs (AMD EPYC).", "BoltzTraP2, band interpolation and search for valleys (7 atoms, 18 bands, 58 irreducible k-points): 4 s on 4 vCPUs (AMD EPYC).", "Together these used 67 vCPU-minutes."]}}